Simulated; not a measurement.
{"formula": "HgCdTeSe", "space_group": "R3m", "property": "phonon spectrum", "method": {"name": "harmonic phonons by finite displacements in r²SCAN+rVV10", "program": "The DFT code for the forces and phonopy 4.13 for the interpolation, with our own scripts for the force constants and sums", "known_error": "In our tests on crystals that r²SCAN makes metals without moments, the entropy at 298 K was typically 2% from the measured one and at worst 13% too low (13 crystals), the highest optical frequency at Γ, without any longitudinal shift, typically 4% and at worst 14% (14), and the zone's boundary wasn't tested."}, "notes": ["The force constants are from frozen waves at 4 distinct wavevectors, on a superlattice that is at least 8 Å across. The softest waves were calculated again with more k-points.", "The electrons are smeared by 0.15 eV, which weakens any anomaly that comes from the Fermi surface.", "The sums over the modes are given whether or not the crystal survives to each temperature, and leave out anharmonicity, thermal expansion and the electrons' part.", "The k-points can move a metal's low modes far: in our tests a denser mesh raised one by half in one metal, and made a large imaginary one real in another.", "An instability that the Fermi surface causes between the calculated wavevectors could be missed, as could a weak one to a uniform strain.", "The Debye temperature is that of a Debye spectrum with the same mean frequency, and can lie far from the usual one, which rests on the sound waves.", "Wavevectors q are in the reciprocal axes of the conventional cell.", "The values leave out spin–orbit coupling."], "caution": "Some of these results are doubtful; see the notes after them.", "values": {"has_imaginary_modes": false, "highest_frequency_cm-1": 175, "optical_frequencies_at_gamma_cm-1": [22, 22, 94, 122, 122, 132, 159, 159, 162], "frequencies_at_zone_boundary_cm-1": {"q = (0, 1/2, 1)": [9, 16, 28, 37, 97, 120, 136, 138, 146, 158, 165, 167], "q = (1/2, 0, 1/2)": [13, 28, 41, 44, 91, 110, 137, 141, 145, 165, 166, 169], "q = (0, 0, 3/2)": [16, 16, 25, 25, 60, 77, 123, 123, 152, 159, 159, 173]}, "dispersion_cm-1": {"(ζ, 0, 0)": {"ζ = 0": [0, 0, 0, 22, 22, 94, 122, 122, 132, 159, 159, 162], "ζ = 3/8*": [11, 23, 37, 42, 86, 109, 135, 138, 141, 161, 164, 170], "ζ = 3/4*": [16, 19, 35, 47, 79, 90, 130, 135, 144, 161, 162, 169], "ζ = 9/8*": [9, 25, 28, 34, 57, 85, 125, 127, 146, 160, 160, 170], "ζ = 3/2": [9, 16, 28, 37, 97, 120, 136, 138, 146, 158, 165, 167]}, "(ζ, ζ, 0)": {"ζ = 0": [0, 0, 0, 22, 22, 94, 122, 122, 132, 159, 159, 162], "ζ = 1/6*": [13, 21, 38, 44, 75, 100, 132, 135, 137, 158, 164, 169], "ζ = 1/4*": [14, 28, 41, 61, 88, 107, 136, 139, 143, 160, 165, 172], "ζ = 1/3*": [9, 26, 43, 71, 93, 108, 139, 139, 147, 159, 162, 175], "ζ = 1/2": [9, 16, 28, 37, 97, 120, 136, 138, 146, 158, 165, 167]}, "(0, 0, ζ)": {"ζ = 0": [0, 0, 0, 22, 22, 94, 122, 122, 132, 159, 159, 162], "ζ = 3/8*": [7, 7, 20, 22, 22, 93, 122, 122, 135, 159, 159, 164], "ζ = 3/4*": [12, 12, 23, 23, 38, 88, 122, 122, 142, 159, 159, 168], "ζ = 9/8*": [15, 15, 25, 25, 53, 82, 123, 123, 149, 159, 159, 172], "ζ = 3/2": [16, 16, 25, 25, 60, 77, 123, 123, 152, 159, 159, 173]}}, "density_of_states": {"bin_width_cm-1": 10, "percent_of_modes": [1, 9, 8, 8, 5, 2, 2, 1, 3, 5, 4, 2, 3, 14, 8, 6, 16, 3]}, "mean_frequency_cm-1": 101, "mean_frequency_by_element_cm-1": {"Hg": 61, "Cd": 92, "Te": 112, "Se": 138}, "debye_temperature_of_the_mean_frequency_K": 193, "widest_gap_cm-1": 0, "zero_point_energy_meV_per_atom": 18.7, "vibrational_free_energy_meV_per_atom": {"50 K": 15, "100 K": 5, "200 K": -29, "298 K": -76, "600 K": -262, "1000 K": -569}, "vibrational_entropy_J_per_K_mol_atoms": {"50 K": 13.2, "100 K": 25.0, "200 K": 40.5, "298 K": 50.0, "600 K": 67.2, "1000 K": 79.9}, "isochoric_heat_capacity_J_per_K_mol_atoms": {"50 K": 13.3, "100 K": 20.3, "200 K": 23.6, "298 K": 24.3, "600 K": 24.8, "1000 K": 24.9}, "isochoric_specific_heat_at_298_K_J_per_g_K": 0.187, "mean_on_site_force_constant_N_per_m": {"Hg": 73, "Cd": 72, "Te": 111, "Se": 100}, "rms_displacement_along_one_axis_at_298_K_Å": null, "rms_displacement_along_one_axis_at_0_K_Å": null, "rms_displacement_by_axis_at_298_K_Å": null}, "structure": {"cell": {"a": 4.474, "c": 21.856}, "sites": [["Hg", "3a", 0, 0, 0], ["Cd", "3a", 0, 0, 0.4892], ["Te", "3a", 0, 0, 0.6189], ["Se", "3a", 0, 0, 0.122]], "relaxed_in": "r²SCAN+rVV10", "starting_structure": "a calculated one from the Alexandria database"}, "ground_state": {"method": "r²SCAN+rVV10", "program": "dft", "energy_above_hull_meV_per_atom": 41, "magnetic_order": "none"}, "notes_on_the_results": {"notes": ["No mode is imaginary at the wavevectors that were calculated. Between them the interpolation dips to 5i cm⁻¹ in a few modes, which is probably its own error.", "The zone's boundary is listed only where a wave doubles the cell. The softest mode there has 73% of its kinetic energy on Hg and 27% on Te, and moves the atoms mostly perpendicular to c. Hg moves furthest.", "The spectrum has no gap wider than 6 cm⁻¹.", "The displacements are unsettled and may be far off, and the sums at 50 to 200 K are less sure than the rest, since they rest on the longest waves, which the interpolation makes too soft.", "It's calculated as a metal, without LO–TO splitting, so if the real crystal has a gap, the top of each band of modes may be too low.", "The dispersion's lines are in the reciprocal axes of the conventional cell, and run from Γ up to the wave that doubles the primitive cell. A point with * is interpolated, which is least sure for the lowest branches, and can make a real mode imaginary. On a superlattice under 10 Å across, a low mode with * can be off by half or more, as one was in our test of HfVGe. Here the interpolation may well make the lowest modes too soft.", "The remaining notes are on the crystal's structure and ground state.", "The ground state's bands, in r²SCAN+rVV10, touch or overlap only slightly, and that functional can close a real gap."]}, "run_times": {"this_property": ["r²SCAN+rVV10 single point (4 atoms, 1,568 k-points): 32 s on 4 vCPUs (AMD EPYC).", "r²SCAN+rVV10 single point, 49 runs: from 24 s (4 atoms, 1,568 k-points) to 3.1 min (8 atoms, 1,936 k-points) on 16 vCPUs (AMD EPYC), summing to 73 min.", "phonopy, phonon spectrum and thermal properties from given force constants (4 atoms): 1 s on 4 vCPUs (AMD EPYC).", "phonopy, phonon density of states from given force constants (4 atoms): 2 s on 4 vCPUs (AMD EPYC).", "phonopy, phonon dispersion from given force constants (4 atoms): 1 s on 4 vCPUs (AMD EPYC).", "Together these used 20 vCPU-hours."]}}